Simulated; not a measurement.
{"formula": "Dy(IO3)3·2H2O", "space_group": "P-1", "property": "band gap", "method": {"name": "HSE06, without phonons or spin–orbit coupling, but for the values that name the coupling", "program": "our DFT code", "known_error": "In our tests on crystals other than halides to which it gave 4 to 6 eV, HSE06 missed 14 measured band gaps by 0.4 eV on average, nearly always too narrow, and 28 edges of absorption by as much, either way."}, "notes": ["Real 4f levels can lie within the gap, and absorb light below it.", "Coordinates of k are in the reciprocal axes of the conventional cell.", "The remaining notes are on the crystal's structure and ground state.", "Dy is calculated as trivalent, with its 4f electrons held in the core, so their moment and levels are left out. Its PAW file is pslibrary's, regenerated with an added f projector that was set by agreement with VASP.", "The ground state's values with spin–orbit coupling are our DFT code's without it, plus the changes that VASP finds in r²SCAN, since our DFT code can't add it with our PAW files that hold 4f electrons in the core."], "values": {"band_gap_eV": 5.11, "gap_type": "direct", "valence_top_at": "zone-boundary point k = (0.5, 0, 0)", "conduction_bottom_at": "zone-boundary point k = (0.5, 0, 0)", "least_direct_gap_eV": 5.11, "band_gap_with_spin_orbit_eV": 5.07, "least_direct_gap_with_spin_orbit_eV": 5.07}, "structure": {"cell": {"a": 6.974, "b": 7.093, "c": 10.473, "alpha": 94.04, "beta": 104.65, "gamma": 109.48}, "sites": [["Dy", "2i", 0.1129, 0.4135, 0.2889], ["H", "2i", 0.1208, 0.2566, 0.9011], ["H", "2i", 0.1958, 0.0733, 0.893], ["H", "2i", 0.18, 0.0234, 0.3133], ["H", "2i", 0.2907, 0.0903, 0.2031], ["I", "2i", 0.2804, 0.7276, 0.0373], ["I", "2i", 0.2793, 0.3542, 0.6677], ["I", "2i", 0.3117, 0.8506, 0.5708], ["O", "2i", 0.0851, 0.63, 0.128], ["O", "2i", 0.0909, 0.8574, 0.6308], ["O", "2i", 0.1039, 0.8067, 0.9115], ["O", "2i", 0.1492, 0.7387, 0.3979], ["O", "2i", 0.227, 0.136, 0.267], ["O", "2i", 0.2242, 0.5597, 0.7488], ["O", "2i", 0.2419, 0.2204, 0.8945], ["O", "2i", 0.2886, 0.4667, 0.5166], ["O", "2i", 0.3935, 0.1134, 0.5425], ["O", "2i", 0.4394, 0.9716, 0.1402], ["O", "2i", 0.4368, 0.5487, 0.2435]], "relaxed_in": "r²SCAN+rVV10", "starting_structure": "a calculated one from the Materials Project"}, "ground_state": {"method": "r²SCAN+rVV10", "program": "our DFT code", "energy_above_hull_meV_per_atom": 0, "band_gap_eV": 4.12, "band_gap_with_spin_orbit_eV": 4.08, "magnetic_order_without_4f_moments": "none"}, "notes_on_the_results": {"notes": ["The gap with spin–orbit coupling is HSE06's, less the 0.04 eV that the coupling takes from the gap in VASP's r²SCAN on this structure. That is only an estimate. The least direct gap with it is estimated in the same way. The coupling can't be added in our DFT code, since our PAW files with 4f electrons in the core are only scalar-relativistic."]}, "run_times": {"this_property": ["Our DFT code, HSE06 single point with band energies (38 atoms, 18 k-points, bands at 7 k-points): 6.8 min on 16 vCPUs (AMD EPYC)."]}}